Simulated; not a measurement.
{"material": "amorphous Si₇₄Mg₂₀P₆ oxide", "family": "silicate glasses and oxynitrides", "design": {"base": "Si", "second": "Mg", "second_percent": 20, "third": "P", "third_percent": 6, "fourth": null, "fourth_percent": 0, "nitrogen": 0}, "nominal_atomic_percent": {"Mg": 7.07, "O": 64.66, "P": 2.12, "Si": 26.15}, "method": "One cell of this glass, which learned potentials quenched from the melt and DFT then relaxed. One cell's values scatter about the glass's. Springs kept the hot anions from pairing. So fast a quench leaves more disorder than a real glass has, and the composition may really crystallise or unmix. VASP then calculated the cells in r²SCAN+rVV10 at one k-point, without spin. A cell counts as relaxed if no force is over 0.15 eV/Å. A learned potential proposes how the ions follow a strain or a field, and directions in which it slides are pinned. That can leave one cell's modulus a fifth too high. The moduli are Voigt's averages, an upper bound. Neighbours are counted within 1.32 times the cation's usual distance to its three nearest anions, and their means are over the cations. The mean bond length averages each kind of bond's median. The formation energy is from the elements' crystals and molecules, whose runs had their own cutoff and k-meshes, with no correction. The electrons' responses are plain r²SCAN's. The spectrum is of independent electrons on a finer mesh, with the empty bands raised by HSE06's shift. Tauc's line is fitted where α is 30,000 to 200,000 per cm, and no gap is given where it ends well below the cells' lowest transitions. The index is at 633 nm, from ε∞ in a finite field, with that spectrum's dispersion.", "check_against_measurements": {"summary": "Against measurements on dense films and bulk glasses of oxides and oxynitrides, this method's mean error, and its root-mean-square error in a change, were: density 1% low and 5% (45 cases); Young's modulus 18% low and 21% (29 cases); index 1% high and 3% (34 cases); dielectric constant κ 3% low and 37% (76 cases); Tauc gap 13% low and 23% (31 cases, and 1 with no value). Over amorphous materials of all sorts, they were 1% high and 2% for 50 bond lengths, and 1% high and 13% for 53 coordination numbers. No formation energy or thermal conductivity was compared.", "properties": {"density": {"bar": "met", "least_change_taken_as_resolved": "12%"}, "Young's modulus": {"bar": "missed, with an error in a change of 21% (23% among films), against a bar of 11% and 64% for predicting no change", "least_change_taken_as_resolved": "26%"}, "refractive index": {"bar": "missed, with an error in a change of 4.1% among films, against a bar of 3.5% and 19% for predicting no change", "least_change_taken_as_resolved": "7%"}, "dielectric constant κ": {"bar": "missed, with an error in a change of 37% (45% among films), against a bar of 15% and 90% for predicting no change", "least_change_taken_as_resolved": "57%"}, "Tauc gap": {"bar": "missed, with an error in a change of 23%, against a bar of 9% and 39% for predicting no change", "least_change_taken_as_resolved": "26%"}, "mean bond length": {"bar": "missed, with an error in a change of 2.7% among films, against a bar of 2% and 22% for predicting no change", "least_change_taken_as_resolved": "4%"}, "mean coordination number": {"bar": "missed, with an error in a change of 13% (15% among films), against a bar of 10% and 69% for predicting no change", "least_change_taken_as_resolved": "17%"}}}, "atoms_in_the_cell": {"Mg": 7, "O": 64, "P": 2, "Si": 26}, "density_g_per_cm3": 2.364, "youngs_modulus_gpa": 70.53, "mean_coordination": 4.086, "mean_bond_length_angstrom": 1.7, "formation_energy_ev_per_atom": -2.923, "static_dielectric_constant": 4.711, "refractive_index": 1.5, "tauc_gap_ev": 6.559, "bulk_modulus_gpa": 45.008, "shear_modulus_gpa": 28.466, "electronic_dielectric_constant": 2.223, "hse06_gap_between_levels_at_gamma_ev": 5.662, "failures": [], "structure_from_the_learned_potential": {"cubic_cell_side_angstrom": 11.182, "positions_angstrom": {"Mg": [[3.301, 7.201, 6.939], [0.992, 6.22, 5.333], [0.395, 9.113, 5.637], [0.571, 3.209, 9.567], [3.802, 3.822, 8.333], [2.426, 3.212, 5.424], [6.43, 8.879, 5.69]], "O": [[7.962, 2.143, 7.101], [10.472, 4.479, 1.043], [0.762, 4.275, 5.272], [8.432, 5.971, 1.816], [8.446, 8.943, 8.873], [1.943, 1.59, 4.288], [10.199, 2.126, 9.529], [9.68, 6.592, 7.307], [6.711, 2.603, 3.858], [5.291, 6.096, 4.7], [7.819, 7.569, 5.748], [0.701, 9.461, 1.386], [10.894, 4.926, 8.793], [3.893, 6.011, 2.493], [2.802, 6.741, 4.857], [3.108, 7.328, 0.271], [0.104, 11.013, 10.495], [1.047, 3.302, 2.657], [10.357, 8.563, 10.642], [8.377, 3.299, 1.98], [2.625, 10.84, 2.623], [6.744, 4.319, 6.158], [4.642, 8.825, 6.551], [5.332, 0.82, 11.182], [6.968, 1.014, 1.835], [1.505, 6.326, 7.204], [6.639, 9.626, 3.948], [5.82, 3.385, 1.469], [3.37, 10.945, 7.77], [4.415, 8.377, 3.431], [7.512, 10.704, 11.051], [7.804, 7.978, 0.124], [9.738, 9.154, 6.58], [0.292, 0.731, 2.31], [5.575, 3.322, 10.042], [4.376, 5.238, 7.064], [10.652, 7.388, 5.102], [4.453, 1.332, 3.672], [1.789, 9.051, 10.233], [3.408, 10.764, 5.214], [1.194, 1.188, 8.555], [5.812, 1.246, 5.983], [9.888, 4.745, 3.606], [2.087, 4.331, 8.873], [3.478, 7.614, 8.962], [4.545, 3.515, 5.075], [1.352, 3.079, 0.07], [3.974, 4.832, 0.179], [10.021, 11.046, 8.19], [6.359, 7.558, 2.11], [10.556, 2.253, 4.334], [7.567, 10.68, 7.083], [1.639, 5.441, 1.336], [3.682, 1.822, 9.36], [0.578, 9.992, 4.039], [6.111, 1.113, 8.628], [1.309, 6.677, 9.837], [6.452, 5.631, 0.177], [8.297, 4.504, 8.266], [5.637, 10.079, 1.545], [3.01, 2.382, 7.046], [9.043, 6.482, 9.806], [9.405, 3.967, 6.001], [2.054, 8.95, 6.614]], "P": [[2.485, 7.678, 10.059], [6.459, 11.158, 0.768]], "Si": [[8.932, 9.978, 7.735], [10.458, 3.815, 4.804], [0.391, 9.536, 11.001], [9.354, 7.572, 6.052], [6.983, 2.582, 2.263], [5.412, 2.136, 4.686], [3.143, 5.888, 1.091], [6.864, 0.985, 7.202], [5.276, 4.888, 5.781], [0.599, 1.915, 3.329], [3.122, 0.442, 3.927], [1.003, 10.453, 2.617], [4.058, 6.852, 3.875], [3.38, 9.843, 6.545], [2.757, 1.202, 8.115], [10.882, 0.76, 9.23], [8.912, 8.058, 10.152], [5.232, 1.705, 9.833], [0.851, 4.015, 1.198], [9.286, 4.645, 2.107], [5.506, 4.325, 0.193], [5.832, 8.95, 2.79], [1.203, 5.611, 8.566], [9.431, 5.614, 8.531], [8.081, 3.732, 6.864], [7.264, 6.772, 1.049]]}}, "structure_relaxed_by_dft": {"cubic_cell_side_angstrom": 11.174, "positions_angstrom": {"Mg": [[3.291, 7.197, 6.934], [0.995, 6.215, 5.317], [0.376, 9.105, 5.644], [0.566, 3.204, 9.552], [3.795, 3.822, 8.319], [2.432, 3.217, 5.424], [6.403, 8.854, 5.685]], "O": [[7.957, 2.141, 7.096], [10.466, 4.495, 1.028], [0.767, 4.269, 5.272], [8.425, 5.972, 1.834], [8.439, 8.931, 8.87], [1.952, 1.598, 4.273], [10.182, 2.127, 9.51], [9.644, 6.591, 7.303], [6.723, 2.601, 3.867], [5.297, 6.097, 4.69], [7.797, 7.555, 5.713], [0.712, 9.445, 1.383], [10.877, 4.92, 8.776], [3.902, 6.012, 2.481], [2.805, 6.725, 4.851], [3.104, 7.321, 0.259], [0.115, 11.012, 10.491], [1.022, 3.3, 2.645], [10.353, 8.562, 10.635], [8.387, 3.293, 1.976], [2.634, 10.828, 2.614], [6.738, 4.317, 6.161], [4.621, 8.808, 6.539], [5.334, 0.806, 11.173], [6.968, 1.016, 1.831], [1.492, 6.325, 7.19], [6.602, 9.649, 3.967], [5.818, 3.39, 1.488], [3.377, 10.937, 7.772], [4.396, 8.38, 3.424], [7.527, 10.71, 11.044], [7.801, 7.981, 0.141], [9.71, 9.141, 6.568], [0.293, 0.719, 2.31], [5.595, 3.318, 10.049], [4.362, 5.235, 7.051], [10.643, 7.376, 5.101], [4.463, 1.322, 3.664], [1.785, 9.037, 10.214], [3.395, 10.765, 5.218], [1.195, 1.189, 8.547], [5.8, 1.242, 5.984], [9.89, 4.737, 3.603], [2.08, 4.321, 8.856], [3.469, 7.605, 8.947], [4.547, 3.514, 5.065], [1.353, 3.068, 0.06], [3.976, 4.826, 0.169], [10.033, 11.018, 8.185], [6.358, 7.562, 2.134], [10.55, 2.241, 4.34], [7.559, 10.676, 7.093], [1.645, 5.432, 1.328], [3.68, 1.83, 9.363], [0.599, 9.974, 4.041], [6.096, 1.123, 8.618], [1.308, 6.665, 9.826], [6.447, 5.639, 0.191], [8.281, 4.498, 8.272], [5.651, 10.072, 1.537], [3.016, 2.381, 7.04], [9.042, 6.479, 9.812], [9.401, 3.968, 6.002], [2.032, 8.953, 6.622]], "P": [[2.48, 7.667, 10.044], [6.469, 11.153, 0.766]], "Si": [[8.924, 9.969, 7.735], [10.453, 3.808, 4.804], [0.398, 9.533, 10.992], [9.331, 7.559, 6.034], [6.99, 2.581, 2.268], [5.416, 2.131, 4.681], [3.147, 5.883, 1.082], [6.855, 0.986, 7.198], [5.274, 4.888, 5.772], [0.597, 1.91, 3.324], [3.127, 0.442, 3.92], [1.013, 10.437, 2.614], [4.059, 6.849, 3.866], [3.366, 9.837, 6.544], [2.761, 1.203, 8.115], [10.876, 0.761, 9.224], [8.903, 8.056, 10.157], [5.23, 1.707, 9.836], [0.847, 4.012, 1.183], [9.286, 4.646, 2.102], [5.511, 4.324, 0.205], [5.82, 8.959, 2.797], [1.194, 5.602, 8.551], [9.413, 5.613, 8.531], [8.076, 3.73, 6.865], [7.258, 6.778, 1.068]]}}, "run_times": ["melt and quench on the learned potential PET-MAD-S 1.6 (with VASP's single points, to correct its pressure), 6 runs (99 atoms): 5,064 to 9,046 s each on 4 vCPUs (AMD EPYC).", "r²SCAN+rVV10 relaxation in VASP, 6 runs (99 atoms): 304 to 437 s each on 16 vCPUs (AMD EPYC).", "r²SCAN response to a field in VASP, 4 runs (99 atoms): 589 to 1,555 s each on 16 vCPUs (AMD EPYC, Intel Xeon).", "r²SCAN response to a field in VASP (again, by damped steps, as the Born charges had missed their sum rule), 2 runs (99 atoms): 1,045 to 2,668 s each on 16 vCPUs (AMD EPYC, Intel Xeon).", "r²SCAN+rVV10 force constants in VASP, 4 runs (99 atoms): 401 to 682 s each on 16 vCPUs (AMD EPYC, Intel Xeon).", "r²SCAN+rVV10 elastic constants in VASP, 4 runs (99 atoms): 583 to 1,285 s each on 16 vCPUs (AMD EPYC, Intel Xeon).", "HSE06 levels in VASP, 4 runs (99 atoms): 117 to 180 s each on 16 vCPUs (AMD EPYC, Intel Xeon).", "r²SCAN optical spectrum in VASP, 4 runs (99 atoms): 363 to 607 s each on 16 vCPUs (AMD EPYC, Intel Xeon).", "r²SCAN+rVV10 elastic constants in VASP, with no result, 2 runs: 787 to 839 s each on 16 vCPUs (AMD EPYC, Intel Xeon)."]}